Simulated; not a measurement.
{"formula": "Rb2NaGaI4", "space_group": "P2/m", "property": "band gap", "method": {"name": "HSE06, without phonons or spin–orbit coupling, but for the values that name the coupling", "program": "dft", "known_error": "In our tests on 31 oxides and halides of Zn, Cd, Ga, In, Ge, Sn or Sb, HSE06's gap was nearly always narrower than the measured one, by 0.55 eV on average."}, "notes": ["The change that spin–orbit coupling makes to the gap is from HSE06 made self-consistent with it.", "Coordinates of k are in the reciprocal axes of the conventional cell."], "values": {"band_gap_eV": 3.76, "gap_type": "indirect", "valence_top_at": "zone-boundary point k = (0, 0.5, 0.5)", "conduction_bottom_at": "zone-boundary point k = (0, 0, 0.5)", "least_direct_gap_eV": 3.84, "least_direct_gap_at": "zone-boundary point k = (0.5, 0, 0)", "band_gap_with_spin_orbit_eV": 3.67, "least_direct_gap_with_spin_orbit_eV": 3.74}, "structure": {"cell": {"a": 8.399, "b": 4.827, "c": 8.531, "beta": 108.97}, "sites": [["Rb", "1a", 0, 0, 0], ["Rb", "1e", 0.5, 0.5, 0], ["Na", "1f", 0, 0.5, 0.5], ["Ga", "1g", 0.5, 0, 0.5], ["I", "2m", 0.2351, 0, 0.7166], ["I", "2n", 0.2563, 0.5, 0.2815]], "relaxed_in": "r²SCAN+rVV10", "starting_structure": "a calculated one from the Alexandria database"}, "ground_state": {"method": "r²SCAN+rVV10", "program": "dft", "energy_above_hull_meV_per_atom": 74, "band_gap_eV": 3.3, "band_gap_with_spin_orbit_eV": 3.22, "magnetic_order": "none"}, "run_times": {"this_property": ["HSE06 single point with band energies, 2 runs (8 atoms): 14 s (12 k-points, bands at 3 k-points) and 24 s (16 k-points, bands at 2 k-points) on 16 vCPUs (Intel Xeon).", "HSE06+SOC single point with band energies (8 atoms, 12 k-points, bands at 3 k-points): 95 s on 16 vCPUs (Intel Xeon).", "Together these used 35 vCPU-minutes."]}}